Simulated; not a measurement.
{"formula": "GaAlAs2", "space_group": "I-42d", "property": "point defect", "of": {"defect": "Mg on Al's site"}, "method": {"name": "HSE06 supercell at one k-point, with the atoms held where r²SCAN left them after a search in PBEsol, and corrected for its size", "program": "VASP 6.6.1, with our DFT code for the band gap and the permittivities, and pydefect 0.10.1 for the correction"}, "notes": ["Charges from +1 to −1 were calculated, in a supercell of 48 atoms whose images lie 10.6 Å apart. There, at one mean-value k-point, away from Γ, VASP relaxed eight defect structures with PBEsol, and then, with r²SCAN, the best at each charge that the defect held. A relaxation stops, often at its first step in the second functional, once it is predicted to gain under 4 meV more in the first or 8 meV in the second, and that gain is counted. One that runs out of steps may have up to 50 meV left. The size correction (after Kumagai and Oba) uses a static permittivity of 11.7.", "Only the nearest neighbours are listed, so longer bonds may be left out.", "The remaining notes are on the crystal's structure and ground state.", "The gap in r²SCAN is typically 20 to 30% too narrow, by our tests."], "caution": "Some of these results are doubtful; see the notes after them.", "structure": {"cell": {"a": 5.672, "c": 11.349}, "sites": [["Ga", "4a", 0, 0, 0], ["Al", "4b", 0, 0, 0.5], ["As", "8d", 0.2501, 0.25, 0.125]], "relaxed_in": "r²SCAN", "starting_structure": "a calculated one from the Alexandria database"}, "values": {"host_band_gap_eV": 2.08, "stable_charges": [0, -1], "transition_levels": [{"charges": "0/-1", "above_valence_band_eV": null, "below_conduction_band_eV": null}]}, "ground_state": {"method": "r²SCAN", "program": "our DFT code", "energy_above_hull_meV_per_atom": 4, "magnetic_order": "none"}, "notes_on_the_results": {"notes": ["VASP then ran HSE06 on two of the defect's structures and on the perfect cell, with the atoms held. Those are the states that were stable in r²SCAN or might become so, and the hybrid hasn't tested any other charge. The valence-band top is the perfect cell's highest level, moved by r²SCAN's step from its k-point to the true top, and the gap of 2.1 eV is HSE06's by our DFT code.", "A carrier is widely spread in the hybrid. In so small a cell its exchange with itself and the size correction then make its level too deep, so that isn't settled. In our tests such acceptors came out 0.15 to 0.35 eV deeper than measured.", "As the Fermi level rises through the gap, the defect's charge goes from 0 to −1. (0/−1) isn't settled, and came out 0.08 eV above the valence-band top and 2.00 eV below the conduction-band bottom. No positive state was found to be stable in the gap.", "Counting from the valence-band top, the study from r²SCAN's energies, in the same gap, has (0/−1) not settled.", "At a charge of −1, it has 4 As at 2.54 Å, where Al had 4 As at 2.46 Å. At a charge of 0, with one unpaired electron and 39% of the atoms' spin on two As, it has 4 As at 2.53 to 2.60 Å, where Al had 4 As at 2.46 Å.", "At a charge of 0 a carrier has a wide orbital, which in so small a cell gains up to 0.12 eV too much by exchange with itself, so it may be bound that much less.", "Another form of this crystal is 1 meV per atom lower, so this one may be unstable to a distortion that this supercell can't hold."], "on_the_method": {"known_error": "Only two deep acceptors' levels were checked, which were 0.06 and 0.13 eV deeper than measured."}}, "run_times": {"this_property": ["Our DFT code, r²SCAN single point (8 atoms, 75 k-points): 6 s on 4 vCPUs (AMD EPYC).", "Our DFT code, HSE06 single point with band energies (8 atoms, 75 k-points, bands at 3 k-points): 44 s on 16 vCPUs (AMD EPYC).", "Our DFT code, r²SCAN single point with band energies (8 atoms, 5×5×5 k-mesh, bands at 4 k-points): 7 s on 4 vCPUs (AMD EPYC).", "Our DFT code, r²SCAN DFPT Γ-point phonons, permittivity and Born charges with their ground state (8 atoms, 75 k-points, 7×7×7 k-mesh for the density and further k-points of its own for the field's response): 45 s on 16 vCPUs (AMD EPYC).", "pydefect, finite-size charge corrections, 12 runs: 2 to 3 s each on 4 vCPUs (AMD EPYC), summing to 28 s.", "Its runs, timed or not, include those on the perfect crystal, and the semilocal search for the defect's structures."]}}